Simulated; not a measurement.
{"formula": "Rb2BaGeBr6", "space_group": "P2_1/c", "property": "relaxed structure and formation energy", "method": {"name": "r²SCAN+rVV10", "program": "dft"}, "notes": ["A learned potential took the relaxation's first steps, and DFT finished it. No distortion of lower symmetry was looked for, except any that an order of spins or orbitals brings, so the crystal may be unstable against one.", "The hull is built from a list of measured and predicted phases of these elements, in the same method. Most of those were relaxed by a learned potential and then loosely by DFT, which in a few left the potential's cell as it was.", "A label such as Br1 counts that element's sites, in the structure's order.", "The formation energy is relative to bcc Rb, bcc Ba, diamond Ge and solid Br₂.", "Our list of phases has no other structure of this formula, so none was compared.", "The gap of a halide in r²SCAN+rVV10 is typically 25 to 35% too narrow, by our tests."], "structure": {"cell": {"a": 7.708, "b": 8.35, "c": 13.605, "beta": 123.47}, "sites": [["Rb", "4e", 0.2873, 0.0868, 0.7541], ["Ba", "2a", 0, 0, 0], ["Ge", "2d", 0.5, 0, 0.5], ["Br", "4e", 0.1564, 0.0287, 0.2681], ["Br", "4e", 0.2529, 0.676, 0.0539], ["Br", "4e", 0.3905, 0.2083, 0.0568]], "relaxed_in": "r²SCAN+rVV10", "before_relaxation": {"source": "a calculated one from the Alexandria database", "space_group": "P2_1/c", "cell": {"a": 8.054, "b": 8.424, "c": 13.996, "beta": 124.18}, "sites": [["Rb", "4e", 0.2776, 0.0705, 0.7529], ["Ba", "2a", 0, 0, 0], ["Ge", "2d", 0.5, 0, 0.5], ["Br", "4e", 0.1616, 0.0325, 0.2681], ["Br", "4e", 0.2684, 0.6866, 0.0533], ["Br", "4e", 0.3768, 0.2169, 0.0572]]}}, "values": {"formation_energy_eV_per_atom": -1.698, "energy_above_hull_meV_per_atom": 66, "cohesive_energy_eV_per_atom": 3.38, "band_gap_eV": 3.59, "gap_is_direct": false, "least_direct_gap_eV": 3.65, "density_g_per_cm3": 3.91, "volume_Å3_per_atom": 36.53, "magnetic_order": "none", "dimensions_of_bonding": 3, "is_polar": false, "nearest_neighbours_Å": {"Ge–Br": 2.79, "Ba–Br": 3.16, "Rb–Br": 3.39}, "neighbours": {"Rb": "8 Br at 3.39 to 4.03 Å [1 more Br at 4.56 Å]", "Ba": "6 Br (2 at 3.16, 2 at 3.17 and 2 at 3.18 Å) [BaBr₆ octahedron]", "Ge": "6 Br (2 at 2.79, 2 at 2.81 and 2 at 2.82 Å) [GeBr₆ octahedron]", "Br1": "1 Ge at 2.79 Å, 1 Ba at 3.16 Å and 2 Rb at 3.40 Å", "Br2": "1 Ge at 2.81 Å, 1 Ba at 3.17 Å and 3 Rb (1 at 3.39, 1 at 3.62 and 1 at 4.03 Å)", "Br3": "1 Ge at 2.82 Å, 1 Ba at 3.18 Å and 3 Rb (1 at 3.44, 1 at 3.62 and 1 at 3.87 Å)"}, "lowest_mixture_of_other_formulas": [{"formula": "Rb3Ge2Br7", "space_group": "P2_1/c", "share_of_atoms": 0.6, "formation_energy_eV_per_atom": -1.329, "structure_is_from": "the Materials Project"}, {"formula": "RbBa2Br5", "space_group": "P2_1/c", "share_of_atoms": 0.4, "formation_energy_eV_per_atom": -2.416, "structure_is_from": "the Materials Project"}], "energy_above_that_mixture_meV_per_atom": 66}, "notes_on_the_results": {"notes": ["Through its 6 Br, Ba shares corners with 6 Ge. Through its 6 Br, Ge shares corners with 6 Ba. That count leaves out Rb.", "No moments survive from a start with parallel spins.", "The band gap is indirect, from the zone-boundary point k = (0, 0.5, 0.5) to the zone-boundary point k = (0.5, 0, 0). The least direct gap lies at the zone-boundary point k = (0.5, 0, 0). Here k is in the reciprocal axes of the conventional cell."], "on_the_method": {"known_error": "On compounds with a large volume per atom in our tests, it missed measured formation enthalpies by 0.06 eV per atom and volumes by 1.7% on average. Its competing phases and elements may have used any of our builds. Put on one zero, their energies agreed within 0.13 meV per atom in nine of ten, but about one magnetic run in fifty ended in another state."}}, "run_times": {"relaxation_and_ground_state": ["The learned potential PET-MAD, first guess at the structure, which DFT may not use (20 atoms): 14 s on 4 vCPUs (Intel Xeon).", "r²SCAN+rVV10 single point (20 atoms, 18 k-points, spin-polarised): 10 s on 16 vCPUs (Intel Xeon).", "r²SCAN+rVV10 relaxation, 2 runs (20 atoms): 11 s (18 k-points, 6 steps) and 16 s (60 k-points, 2 steps) on 16 vCPUs (Intel Xeon).", "r²SCAN+rVV10 single point with band energies, 3 runs (20 atoms, 18 k-points): from 10 s (bands at 20 k-points) to 20 s (bands at 31 k-points) on 16 vCPUs (Intel Xeon), summing to 45 s.", "Together these used 23 vCPU-minutes."]}}